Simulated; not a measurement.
{"formula": "Sr2InTaO6", "space_group": "C2/m", "property": "point defect", "of": {"defect": "Sn on In's site"}, "method": {"name": "DD-RSH-CAM supercell at one k-point, with the atoms held where r²SCAN left them after a search in PBEsol, and corrected for its size", "program": "VASP 6.6.1, with our DFT code for the band gap and the permittivities, and pydefect 0.10.1 for the correction", "known_error": "Seventeen donors' levels were 0.19 eV from measured ones on average, but the six deeper than 0.1 eV were 0.4 off and the worst 1.7."}, "notes": ["Charges from +1 to −1 were calculated, in a supercell of 60 atoms whose images lie 9.9 Å apart. There, at one mean-value k-point, away from Γ, VASP relaxed eleven defect structures with PBEsol, and then, with r²SCAN, the best at each charge that the defect held. A relaxation stops, often at its first step in the second functional, once it is predicted to gain under 4 meV more in the first or 8 meV in the second, and that gain is counted. One that runs out of steps may have up to 50 meV left. The size correction (after Kumagai and Oba) uses a static permittivity of 18 to 32 by axis.", "Only the nearest neighbours are listed, so longer bonds may be left out.", "The remaining notes are on the crystal's structure and ground state.", "In a wide-gap oxide of Ti, V, Nb, Ta, Mo or W, the gap in r²SCAN is typically 0 to 15% below the measured edge of absorption, by our tests."], "caution": "Some of these results are doubtful; see the notes after them.", "values": {"host_band_gap_eV": 7.11, "stable_charges": [1, -1], "transition_levels": [{"charges": "+1/-1", "above_valence_band_eV": 5.49, "below_conduction_band_eV": 1.61}]}, "structure": {"cell": {"a": 9.923, "b": 5.746, "c": 5.785, "beta": 125.39}, "sites": [["Sr", "4i", 0.2495, 0, 0.7412], ["In", "2a", 0, 0, 0], ["Ta", "2d", 0, 0.5, 0.5], ["O", "4i", 0.261, 0, 0.1848], ["O", "8j", 0.0415, 0.2585, 0.3029]], "relaxed_in": "r²SCAN", "starting_structure": "a calculated one from the Materials Project"}, "ground_state": {"method": "r²SCAN", "program": "our DFT code", "energy_above_hull_meV_per_atom": 0, "magnetic_order": "none"}, "notes_on_the_results": {"notes": ["VASP then ran DD-RSH-CAM on four of the defect's structures and on the perfect cell, with the atoms held. Those are the states that were stable in r²SCAN or might become so, and the hybrid hasn't tested any other charge. The valence-band top is the perfect cell's highest level, moved by r²SCAN's step from its k-point to the true top, and the gap of 7.1 eV is DD-RSH-CAM's by our DFT code. These values leave out spin–orbit coupling, which narrows the ground state's gap by 0.02 eV. DD-RSH-CAM's share of exact exchange falls from 100% at short range to 24% at long range, which is the inverse of the crystal's electronic permittivity, and is half way between at 0.3 Å. Where a band edge is made of d levels whose shell isn't full, DD-RSH-CAM's gap can be far too wide: by 1 to 3 eV in the monoxides from MnO to NiO (Liu et al., 2020, J. Phys.: Condens. Matter 32, 015502). In our tests it is 0.7 eV too wide in TiO₂, whose shell is empty, and in LiCoO₂, whose cobalt has no moment, it is 6.5 eV where HSE06 gives 4.2.", "As the Fermi level rises through the gap, the defect's charge goes from +1 to −1. (+1/−1) lies 5.49 eV above the valence-band top and 1.61 eV below the conduction-band bottom. It takes more than one electron at once (negative U), and there the charge 0 lies 0.65 eV higher.", "Counting from the valence-band top, the study from r²SCAN's energies, in HSE06's gap of 5.7 eV, has (+1/−1) at 4.70 eV. That puts (+1/−1) 1.03 eV below HSE06's conduction-band bottom. Not all of that study's levels are settled.", "At a charge of +1, it has 6 O at 2.08 Å, where In had 6 O at 2.15 Å. At a charge of −1, it has 6 O at 2.23 to 2.42 Å, where In had 6 O at 2.15 Å.", "Another form of this crystal is 4 meV per atom lower, so this one may be unstable to a distortion that this supercell can't hold."]}, "run_times": {"this_property": ["Our DFT code, r²SCAN DFPT permittivity and Born charges with their ground state (10 atoms, 4×4×4 k-mesh, further k-points of its own for the field's response): 10 s on 16 vCPUs (AMD EPYC).", "Our DFT code, RPA@r²SCAN dielectric matrix at one q-point with its ground state (10 atoms, 4 k-points, 1,207 empty bands, 150 eV screening cutoff): 14 s on 16 vCPUs (AMD EPYC).", "Our DFT code, DD-RSH-CAM single point (10 atoms, 48 k-points): 27 s on 16 vCPUs (AMD EPYC).", "Our DFT code, DD-RSH-CAM's screened stand-in single point with band energies (10 atoms, 48 k-points, bands at 4 k-points): 57 s on 16 vCPUs (AMD EPYC).", "Our DFT code, r²SCAN single point (10 atoms, 4×4×4 k-mesh): 10 s on 4 vCPUs (AMD EPYC).", "Our DFT code, HSE06 single point with band energies (10 atoms, 48 k-points, bands at 4 k-points): 37 s on 16 vCPUs (AMD EPYC).", "Our DFT code, r²SCAN single point with band energies (10 atoms, 5×5×5 k-mesh, bands at 4 k-points): 11 s on 4 vCPUs (AMD EPYC).", "Our DFT code, r²SCAN DFPT Γ-point phonons, permittivity and Born charges with their ground state (10 atoms, 4×4×4 k-mesh, further k-points of its own for the field's response): 16 s on 16 vCPUs (AMD EPYC).", "pydefect, finite-size charge corrections, 17 runs: 2 to 5 s each on 4 vCPUs, summing to 52 s.", "Its runs, timed or not, include those on the perfect crystal, and the semilocal search for the defect's structures."]}}